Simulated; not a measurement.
{"property": "binding energies and charge levels of a defect pair", "host": "hexagonal La₂O₃", "formula": "La2O3", "space_group": "P-3m1", "defect": "Sr on a site of La next to a vacancy of La", "symbol": "Sr_La–v_La", "method": "The defects' values and the gaps are calculated by DFT, and not measured. The main ones are the hybrid HSE06's, with PBE0's and r²SCAN's beside them where those were obtained. The program is the DFT code, a plane-wave PAW code, at 420 eV, with one mean-value k-point in each supercell. In every functional the cell is held at r²SCAN's lattice, and the host's sites and the distances between them are r²SCAN's. At each charge r²SCAN relaxed many starts in the small cell (sites, bonds made or broken, spins and random moves), and the best of those in the main cell. HSE06 then relaxed the best few at the charges that might be stable, with further starts where a carrier might settle on one atom. PBE0, whose gap is wider, relaxed HSE06's lowest states again. Charged cells have Kumagai and Oba's correction (Phys. Rev. B 89, 195205), by our own code, with the static permittivity. Band edges are the perfect crystal's in the same functional, a hybrid's from a coarse mesh plus r²SCAN's change to a fine one, and they aren't shifted to the measured gap. As a check of the size, r²SCAN's lowest structures were relaxed again in the large cell. There is no spin–orbit coupling, dispersion term or vibrational energy. Each run's spin is collinear and fixed. Open shells with no net spin were tried only on dangling bonds in a covalent crystal, or where some moments had turned over by themselves. Holes on separate anions were mostly tried only with parallel spins, so their net spin is undecided.", "known_error": "Against 60 measured levels of pairs, most of them in Si and none a deep one in an oxide, this method's HSE06 missed by 0.09 eV on average and by at most 0.42, so close levels or spins may be in the wrong order, and 14 of the 60 came out metastable or at or beyond a band's edge. Against 18 measured binding energies HSE06 missed by 0.21 eV on average and by at most 0.74, nearly always binding too strongly. Other functionals' values weren't checked against measurements. Levels in wide-gap oxides and nitrides are probably less sure, since they move with the share of exact exchange. The large cell moved about 95% of r²SCAN's levels and bindings by 0.09 eV or less, though it tends to move a layered host's further. Searching 61 defects again, with three times the random moves, found a lower state in HSE06 for 5 of them, by 0.2 to 0.5 eV, and at 7 of 183 stable charges.", "definitions": "The two parts are nearest neighbours of their kinds of site, and an interstitial lies beside its partner or on an atom beside it. A binding energy is the separate parts' energy less the pair's, so it's positive where they attract. At a fixed charge the parts share it in the cheapest way that their counted states allow, which may leave a hole (h⁺) or an electron (e⁻) to the crystal. At a given Fermi level each has its own stable charge, and electrons come and go at that level. A neutral defect is the lowest of its neutral state and its charged ones with their carriers given to the crystal, at the band's edge or self-trapped. Each charge has the lowest sites, shape and spin that were found for it, so a level may join states on unlike sites. Levels are thermodynamic. Stable charges, structures and unlabelled values are HSE06's. A level at or just beyond an edge is of a localised state, and may lie inside the real gap, above all where HSE06's is too narrow. Another functional's values are for the same charges, from its own valence band, and may lie outside its own gap. They're left out where no such state was obtained in it, or its lowest isn't counted. A state isn't counted if a carrier has over 30% of its weight spread on the far half of the atoms, so shallow, hydrogen-like levels are missing, and such a donor or acceptor shows as charged across the gap. Nor is one in which the host breaks down at an extreme charge, by joining its anions with more holes than the parts bring or by further atoms leaving their sites, though most that have a milder charge's shape do count, as do most pairs with v_O at +2. Such states weren't searched in full. A state's energy is its cell's less the perfect cell's, with its electrons exchanged at the valence band's top and no reservoir for its atoms. Its nearest atoms are in Å from its middle. An atom's moment is the spin in its share of the cell, which can be a neighbour's dangling bond's. A small v is a vacancy.", "notes_with_values_in_HSE06_unless_they_name_another_method": ["Some of these results are doubtful; see the notes after them."], "band_gap_eV": {"HSE06": 5.31, "PBE0": 6.05, "r2SCAN": 4.23}, "binding_energies": {"at_fixed_charge": [{"reaction": "Sr_La(+1) + v_La(0) → Sr_La–v_La(+1)", "doubt": "Undecided, since in HSE06 it would move by -0.9 eV with the rearranged states that aren't counted.", "binding_eV": {"HSE06": 1.52}}, {"reaction": "Sr_La(0) + v_La(0) → Sr_La–v_La(0)", "doubt": "Undecided, since in HSE06 it would move by -0.8 eV with the rearranged states that aren't counted.", "binding_eV": {"HSE06": 1.2, "PBE0": 1.22}}, {"reaction": "Sr_La(-1) + v_La(-1) → Sr_La–v_La(-2)", "binding_eV": {"HSE06": 0.22, "PBE0": 0.22, "r2SCAN": 0.17, "r2SCAN_in_the_large_cell": 0.15}}, {"reaction": "Sr_La(-1) + v_La(-3) → Sr_La–v_La(-4)", "binding_eV": {"HSE06": -0.32, "PBE0": -0.32, "r2SCAN": -0.28, "r2SCAN_in_the_large_cell": -0.41}}], "by_fermi_level_in_HSE06": [{"fermi_level": "the host's own trapped hole's", "reaction": "Sr_La(+1) + v_La(0) → Sr_La–v_La(+1)", "doubt": "Undecided, since in HSE06 it would move by -2.0 eV with the rearranged states that aren't counted.", "binding_eV": {"HSE06": 1.52}}, {"fermi_level": "mid-gap", "reaction": "Sr_La(-1) + v_La(-3) → Sr_La–v_La(-4)", "binding_eV": {"HSE06": -0.32}}, {"fermi_level": "the conduction band's bottom", "reaction": "Sr_La(-1) + v_La(-3) → Sr_La–v_La(-4)", "binding_eV": {"HSE06": -0.32}}], "between_neutral_defects_in_HSE06": {"binding_eV": {"HSE06": 1.2}, "with_their_carriers_in_the_crystal": []}}, "stable_charges_in_HSE06": [1, 0, -2, -4], "charge_transition_levels": [{"transition": "(+1/0)", "above_valence_band_eV": {"HSE06": 0.73, "r2SCAN": 0.33}, "below_conduction_band_in_HSE06_eV": 4.58}, {"transition": "(0/-2)", "above_valence_band_eV": {"HSE06": 1.28, "PBE0": 1.66, "r2SCAN": 0.59, "r2SCAN_in_the_large_cell": 0.61}, "below_conduction_band_in_HSE06_eV": 4.03}, {"transition": "(-2/-4)", "above_valence_band_eV": {"HSE06": 1.81, "PBE0": 2.19, "r2SCAN": 0.94, "r2SCAN_in_the_large_cell": 0.97}, "below_conduction_band_in_HSE06_eV": 3.5}], "levels_of_metastable_charges_between": [{"transition": "(0/-1)", "above_valence_band_eV": {"HSE06": 1.34, "r2SCAN": 0.6}, "below_conduction_band_in_HSE06_eV": 3.96}, {"transition": "(-1/-2)", "above_valence_band_eV": {"HSE06": 1.21, "r2SCAN": 0.58}, "below_conduction_band_in_HSE06_eV": 4.1}, {"transition": "(-2/-3)", "above_valence_band_eV": {"HSE06": 2.3, "r2SCAN": 1.23}, "below_conduction_band_in_HSE06_eV": 3.01}, {"transition": "(-3/-4)", "above_valence_band_eV": {"HSE06": 1.31, "r2SCAN": 0.64}, "below_conduction_band_in_HSE06_eV": 3.99}], "parts_alone": {"Sr_La": {"stable_charges_in_HSE06": [1, 0, -1], "charge_transition_levels": [{"transition": "(+1/0)", "above_valence_band_eV": {"HSE06": 0.41, "PBE0": 0.78}, "below_conduction_band_in_HSE06_eV": 4.9}, {"transition": "(0/-1)", "above_valence_band_eV": {"HSE06": 0.49, "PBE0": 0.87}, "below_conduction_band_in_HSE06_eV": 4.81}]}, "v_La": {"stable_charges_in_HSE06": [0, -1, -3], "charge_transition_levels": [{"transition": "(0/-1)", "above_valence_band_eV": {"HSE06": 1.08, "PBE0": 1.46, "r2SCAN": 0.44, "r2SCAN_in_the_large_cell": 0.48}, "below_conduction_band_in_HSE06_eV": 4.23}, {"transition": "(-1/-3)", "above_valence_band_eV": {"HSE06": 1.54, "PBE0": 1.91, "r2SCAN": 0.71, "r2SCAN_in_the_large_cell": 0.69}, "below_conduction_band_in_HSE06_eV": 3.77}], "levels_of_metastable_charges_between": [{"transition": "(-1/-2)", "above_valence_band_eV": {"HSE06": 2.1, "PBE0": 2.47, "r2SCAN": 1.03, "r2SCAN_in_the_large_cell": 0.99}, "below_conduction_band_in_HSE06_eV": 3.21}, {"transition": "(-2/-3)", "above_valence_band_eV": {"HSE06": 0.98, "PBE0": 1.36, "r2SCAN": 0.39, "r2SCAN_in_the_large_cell": 0.39}, "below_conduction_band_in_HSE06_eV": 4.33}]}}, "states": [{"method": "HSE06", "charge": 1, "stable_for_fermi_levels_eV": [0.0, 0.73], "net_spin_μB": 1, "structure": "One Sr lies on a 7-fold site of La, with 7 O at 2.37 to 3.06 Å. One O lies between the sites, with 2 O at 1.40 to 1.44 Å, 1 La at 2.71 Å and 1 Sr at 3.06 Å. One O lies between the sites, with 1 O at 1.40 Å and 3 La at 2.56 to 2.70 Å. A 4-fold site of O is empty, 2.47 Å from the Sr, 2.45 Å from the O and 3.73 Å from the O. A 7-fold site of La is empty, 4.02 Å from the Sr, 1.50 Å from the O and 1.95 Å from the O. A 4-fold site of O is empty, 4.66 Å from the Sr, 1.96 Å from the O and 1.10 Å from the O. Of the host's other atoms, these have drawn together: O–La from 3.67 to 2.94 Å. Its largest moments, in μB, are 0.81 on O and 0.10 on O.", "energy_eV": {"HSE06": 8976.514}, "of_which_Kumagai_Oba_correction_eV": -0.245, "nearest_atoms": ["Sr 0.86 -2.77 0.16", "O 0.21 0.21 0.38", "O 0.51 1.58 0.48", "O 0.71 -0.44 1.56", "O 0.81 -5.03 -0.54", "O 2.84 -1.54 -0.50", "O 0.63 -2.61 -2.29", "La 0.80 4.21 0.16", "La 2.88 0.66 0.16", "La -3.28 -2.76 0.21", "O -3.27 1.92 -0.64", "O -2.96 -2.59 -2.17", "O 2.61 0.81 -2.18", "O 0.78 3.95 -2.19", "La 0.80 1.86 -3.24", "O -1.22 3.20 1.73", "O -1.33 -3.60 1.49", "La 0.77 1.89 3.15", "O 2.82 -3.89 1.67", "La -1.20 -1.59 -3.31", "O 2.81 3.06 1.59", "O -3.36 -0.69 1.74", "O -1.17 0.70 -3.06", "O 0.77 -2.64 3.66", "La -1.33 -1.55 3.09", "O -1.19 0.75 3.73"]}, {"method": "HSE06", "charge": 0, "stable_for_fermi_levels_eV": [0.73, 1.28], "net_spin_μB": 0, "structure": "One Sr lies on a 7-fold site of La, with 7 O at 2.37 to 2.98 Å. One O lies between the sites, with 2 O at 1.42 to 1.44 Å, 1 La at 2.69 Å and 1 Sr at 2.98 Å. One O lies between the sites, with 1 O at 1.42 Å and 3 La at 2.44 to 2.71 Å. A 4-fold site of O is empty, 2.47 Å from the Sr, 2.45 Å from the O and 3.74 Å from the O. A 7-fold site of La is empty, 4.02 Å from the Sr, 1.58 Å from the O and 2.07 Å from the O. A 4-fold site of O is empty, 4.65 Å from the Sr, 1.97 Å from the O and 1.01 Å from the O. Of the host's other atoms, these have drawn together: O–La from 3.67 to 3.03 Å.", "energy_eV": {"HSE06": 8977.245}, "of_which_Kumagai_Oba_correction_eV": 0, "nearest_atoms": ["Sr 0.82 -2.74 0.17", "O 0.24 0.18 0.37", "O 0.64 1.54 0.42", "O 0.70 -0.45 1.58", "O 0.77 -5.00 -0.52", "O 2.83 -1.56 -0.50", "La 2.89 0.64 0.16", "La 0.65 4.20 0.21", "O 0.59 -2.58 -2.28", "La -3.33 -2.74 0.22", "O -3.33 1.93 -0.62", "O -3.01 -2.57 -2.18", "La 0.77 1.85 -3.19", "O 0.71 3.95 -2.17", "O -1.37 -3.56 1.49", "O 2.61 0.80 -2.18", "La 0.70 1.94 3.10", "O 2.79 -3.87 1.70", "La -1.24 -1.56 -3.31", "O 2.81 3.08 1.66", "O -1.29 3.46 1.74", "O -3.40 -0.72 1.70", "O -1.21 0.71 -2.99", "O 0.71 -2.63 3.68", "O -1.24 0.79 3.71", "La -1.37 -1.52 3.08"], "next_state_found": {"method": "HSE06", "higher_by_eV": {"HSE06": 0.1}, "net_spin_μB": 0, "structure": "One O lies between the sites, with 2 O at 1.42 to 1.45 Å, 1 Sr at 2.85 Å and 2 La at 3.10 to 3.18 Å. One O lies between the sites, with 1 O at 1.42 Å, 1 Sr at 2.43 Å and 2 La at 2.65 to 2.69 Å. One Sr lies on a 7-fold site of La, with 8 O at 2.38 to 2.95 Å. A 4-fold site of O is empty, 2.43 Å from the O, 3.73 Å from the O and 4.71 Å from the Sr. A 7-fold site of La is empty, 1.45 Å from the O, 2.05 Å from the O and 4.11 Å from the Sr. A 4-fold site of O is empty, 2.03 Å from the O, 1.01 Å from the O and 2.56 Å from the Sr. Of the host's other atoms, these have drawn together: O–La from 3.67 to 2.93 Å."}}, {"method": "HSE06", "charge": -1, "stable_for_fermi_levels_eV": null, "net_spin_μB": 1, "structure": "One O lies between the sites, with 1 O at 1.31 Å, 1 Sr at 2.56 Å and 1 La at 2.69 Å. One Sr lies on a 7-fold site of La, with 7 O at 2.34 to 2.89 Å. A 7-fold site of La is empty, 1.84 Å from the O and 4.13 Å from the Sr. A 4-fold site of O is empty, 1.93 Å from the O and 2.54 Å from the Sr. The two empty sites are 2.37 Å apart. Those two atoms are 2.56 Å apart. Of the host's other atoms, these have drawn together: O–La from 3.67 to 2.75 Å. Its largest moments, in μB, are 0.55 on O and 0.41 on O.", "energy_eV": {"HSE06": 8978.588}, "of_which_Kumagai_Oba_correction_eV": 0.322}, {"method": "HSE06", "charge": -2, "stable_for_fermi_levels_eV": [1.28, 1.81], "net_spin_μB": 0, "structure": "One O lies between the sites, with 1 O at 1.45 Å and 3 La at 2.41 to 2.48 Å. One Sr lies on a 7-fold site of La, with 6 O at 2.38 to 2.88 Å. A 7-fold site of La is empty, 3.55 Å from the O and 4.09 Å from the Sr. A 4-fold site of O is empty, 1.90 Å from the O and 2.69 Å from the Sr. The two empty sites are 2.37 Å apart. Those two atoms are 4.33 Å apart. Of the host's other atoms, these have drawn together: La–O from 3.67 to 2.58 Å.", "energy_eV": {"HSE06": 8979.796}, "of_which_Kumagai_Oba_correction_eV": 0.76, "nearest_atoms": ["O 1.24 0.72 1.63", "Sr 0.28 0.17 -2.55", "O 2.32 1.30 2.41", "O -1.79 -1.02 -2.62", "La 2.36 -1.26 0.86", "La 0.08 2.69 0.85", "O 0.19 2.36 -1.50", "O 2.12 -1.03 -1.49", "La 0.21 0.12 3.81", "O -1.73 -3.39 0.02", "O -3.80 0.21 0.03", "O 2.29 1.27 -3.79", "O 0.52 -2.32 -3.96", "O -1.75 1.65 -3.98", "O -3.96 -2.31 2.43", "O 0.54 -2.36 2.34", "O -1.76 1.71 2.31", "O 0.20 0.13 -5.87", "O 2.21 3.56 0.19", "O 4.19 0.11 0.19", "O 0.26 2.41 4.47", "O 2.21 -1.00 4.46", "La 4.20 2.41 0.77", "La -1.75 -1.01 -5.20", "La 2.19 -1.05 -5.32", "O -1.75 -0.95 4.37"], "next_state_found": {"method": "HSE06", "higher_by_eV": {"HSE06": 0.05}, "net_spin_μB": 0, "structure": "One O lies between the sites, with 1 O at 1.46 Å, 1 Sr at 2.39 Å and 2 La at 2.40 to 2.47 Å. One Sr lies 0.32 Å from a 7-fold site of La, with 7 O at 2.35 to 3.12 Å. A 7-fold site of La is empty, 3.57 Å from the O and 4.12 Å from the Sr. A 4-fold site of O is empty, 1.93 Å from the O and 2.65 Å from the Sr. The two empty sites are 2.37 Å apart. Those two atoms are 2.39 Å apart. Of the host's other atoms, these have drawn together: O–La from 3.67 to 2.80 Å."}}, {"method": "HSE06", "charge": -3, "stable_for_fermi_levels_eV": null, "net_spin_μB": 1, "structure": "One O lies between the sites, with 1 O at 2.27 Å and 3 La at 2.32 to 2.43 Å. One Sr lies on a 7-fold site of La, with 6 O at 2.39 to 2.89 Å. A 7-fold site of La is empty, 2.78 Å from the O and 4.05 Å from the Sr. A 4-fold site of O is empty, 1.24 Å from the O and 2.65 Å from the Sr. The two empty sites are 2.37 Å apart. Those two atoms are 3.83 Å apart. Of the host's other atoms, these have drawn together: La–O from 3.67 to 2.58 Å. Its largest moments, in μB, are 0.53 on O and 0.47 on O.", "energy_eV": {"HSE06": 8982.095}, "of_which_Kumagai_Oba_correction_eV": 1.436}, {"method": "HSE06", "charge": -4, "stable_for_fermi_levels_eV": [1.81, 5.31], "net_spin_μB": 0, "structure": "One Sr lies on a 7-fold site of La, with 7 O at 2.42 to 3.06 Å. A 7-fold site of La is empty, 3.81 Å from the Sr. Of the host's other atoms, these have drawn together: O–La from 3.67 to 2.54 Å.", "energy_eV": {"HSE06": 8983.409}, "of_which_Kumagai_Oba_correction_eV": 2.043, "nearest_atoms": ["Sr 0.99 -0.58 1.52", "O 0.96 -2.94 0.95", "O 3.00 0.64 0.93", "O -1.08 0.61 1.91", "O 1.14 -0.67 -0.93", "O -1.00 2.99 -0.74", "O -3.09 -0.64 -0.74", "O 3.06 -1.75 3.12", "O -3.21 1.89 -3.13", "O 1.18 1.94 -3.17", "O -1.02 -2.05 3.27", "O 1.24 1.93 3.24", "O -1.06 -2.05 -3.15", "O -0.99 0.52 -5.08", "O 0.96 -0.54 5.16", "La -0.97 2.80 -4.44", "La 0.97 -0.59 -4.44", "La -0.99 0.57 4.45", "La 2.88 0.60 -1.48", "La -2.95 -0.60 -4.46", "La 0.92 -2.81 -1.48"]}, {"method": "HSE06", "charge": -5, "stable_for_fermi_levels_eV": null, "net_spin_μB": 1, "structure": "One Sr lies on a 7-fold site of La, with 7 O at 2.33 to 2.91 Å. A 7-fold site of La is empty, 3.94 Å from the Sr. Of the host's other atoms, these have drawn together: O–La from 3.67 to 2.57 Å. Its largest moments, in μB, are 0.15 on La and 0.13 on La.", "energy_eV": {"HSE06": 8988.892}, "of_which_Kumagai_Oba_correction_eV": 2.794}], "search": {"charges_tried": [-6, -5, -4, -3, -2, -1, 0, 1, 2], "r2SCAN_relaxations_in_the_small_cell": 469, "r2SCAN_relaxations_in_the_main_cell": 55, "HSE06_relaxations": 47}, "host_crystal": {"lattice": "relaxed in r²SCAN", "primitive_cell_Å": ["3.9357 0.0000 0.0000", "-1.9679 3.4085 0.0000", "0.0000 0.0000 6.1240"], "atoms_Å": ["La 0.0000 2.2723 1.5072", "La 1.9679 1.1362 4.6168", "O 0.0000 0.0000 0.0000", "O 0.0000 2.2723 3.9570", "O 1.9679 1.1362 2.1670"], "static_permittivity_in_r2SCAN_xx_yy_zz": [25.8, 25.8, 26.6], "supercells": {"small": {"atoms": 70, "nearest_image_Å": 10.4}, "main": {"atoms": 120, "nearest_image_Å": 13.6, "matrix": [[2, 4, 0], [2, -2, 0], [-1, -2, -2]], "k_point": [0.397, -0.188, -0.208]}, "large": {"atoms": 240, "nearest_image_Å": 17}}}, "notes_on_the_results": {"notes_with_values_in_HSE06_unless_they_name_another_method": ["Sr_La–v_La(+1) is metastable: in HSE06 the same atoms are 0.31 eV lower as another defect, which isn't counted and wasn't itself searched. There: One Sr lies on a 7-fold site of La, with 6 O at 2.34 to 2.82 Å. One O lies 0.98 Å from a 7-fold site of La, with 2 O at 1.30 to 1.36 Å and 1 La at 3.25 Å. A 4-fold site of O is empty, 2.48 Å from the Sr and 2.22 Å from the O. Those two atoms are 3.34 Å apart. Of the host's other atoms, these have drawn together: O–La from 3.67 to 2.83 Å. Its largest moments, in μB, are 0.42 on O, 0.35 on O and 0.19 on O.", "Sr_La–v_La(+1) has more of the host's atoms off their sites than at -4, so its further carriers may be held by the rearranged host as much as by the defect.", "Sr_La–v_La(+1) wasn't searched in full, and its shape wasn't carried to further charges.", "Sr_La–v_La(0) has more of the host's atoms off their sites than at -4, so its further carriers may be held by the rearranged host as much as by the defect.", "Sr_La–v_La(-2) has more of the host's atoms off their sites than at -4, so its further carriers may be held by the rearranged host as much as by the defect.", "The search of Sr_La–v_La(+1) was cut short, or few of its relaxations ended as this defect, so a lower state may be missing.", "No state of Sr_La–v_La(+2) was found, as each relaxation that ended had changed it into other defects or distorted the whole cell.", "As the cell gives it, Sr_La would also take the charge -2 within 0.5 eV of the conduction band. That isn't counted, as those electrons may be the host's own, and so may those of any level as near to that band.", "Sr_La(-4) has a state in which atoms of the host have left their sites to take the further electrons, which isn't counted. It would lie under the more positive charges for a Fermi level above 5.25 eV.", "Sr_La(+1) has a state in which atoms of the host have joined or left their sites to take the further holes, which isn't counted. It would lie under the less positive charges for a Fermi level below 1.02 eV. The state that is given lies 1.15 eV above it.", "Sr_La(+2) has a state in which atoms of the host have joined or left their sites to take the further holes, which isn't counted. It would lie under the less positive charges for a Fermi level below 0.83 eV.", "v_La(0) has more of the host's atoms off their sites than at -3, so its further carriers may be held by the rearranged host as much as by the defect.", "v_La(-1) has more of the host's atoms off their sites than at -3, so its further carriers may be held by the rearranged host as much as by the defect.", "v_La(+1) has a state in which atoms of the host have joined or left their sites to take the further holes, which isn't counted. It would lie under the less positive charges for a Fermi level below 1.19 eV.", "In HSE06 the host traps a hole by itself, 0.28 eV from the band's edge, so a further one that a defect holds no more than 0.05 eV deeper isn't counted."]}, "run_times": ["search of many r²SCAN relaxations, four at a time, in the small cell, 13 runs (69 to 70 atoms): 868 to 2,409 s each on 16 vCPUs (AMD EPYC, Intel Xeon).", "r²SCAN relaxation, in the main cell, 59 runs: 55 to 443 s each on 8 vCPUs (AMD EPYC).", "HSE06 band edges, in the primitive cell (5 atoms): 10 s on 32 vCPUs (AMD EPYC).", "r²SCAN band edges, in the primitive cell, 2 runs (5 atoms): 4 to 11 s each on 32 vCPUs (AMD EPYC).", "HSE06 relaxation, in the main cell, 48 runs: 6 to 37 s each on one H100.", "HSE06 relaxation, in the main cell, which ended unfinished: 31 s on one H100.", "r²SCAN relaxation, in the large cell, 5 runs: 5 to 15 s each on one H100.", "PBE0 relaxation, in the main cell, 5 runs: 5 to 13 s each on one H100.", "PBE0 band edges, in the primitive cell (5 atoms): 8 s on 32 vCPUs (AMD EPYC)."]}